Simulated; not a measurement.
{"formula": "Sr3La2UAs6", "space_group": "C2/m", "property": "refractive index and optical absorption", "method": {"name": "r²SCAN+rVV10 by independent particles, moved to HSE06's gap, without excitons, local fields, phonons or spin–orbit coupling", "program": "dft", "known_error": "In our tests on 54 crystals with direct gaps over 1.2 eV, it missed the refractive index measured below the gap by 3% on average, while Abbe numbers were about a quarter too high, and absorption near the edge was often only half the measured."}, "notes": ["The onsets share the error of HSE06's gap. In our three tests on gaps that end in an empty f level, HSE06 without spin–orbit coupling lay 0 to 1.1 eV above the measured optical gap.", "Coordinates of k are in the reciprocal axes of the conventional cell.", "The remaining notes are on the crystal's structure and ground state.", "With spin–orbit coupling a gap in r²SCAN+rVV10 is usually too narrow, so it needn't be nearer the real one than the gap without."], "caution": "Some of these results are doubtful; see the notes after them.", "structure": {"cell": {"a": 7.52, "b": 13.011, "c": 7.545, "beta": 109.52}, "sites": [["Sr", "2a", 0, 0, 0], ["Sr", "4g", 0, 0.3291, 0], ["La", "4h", 0, 0.166, 0.5], ["U", "2d", 0, 0.5, 0.5], ["As", "4i", 0.2686, 0, 0.7218], ["As", "8j", 0.2284, 0.3459, 0.7238]], "relaxed_in": "r²SCAN+rVV10", "starting_structure": "a calculated one from the Alexandria database"}, "values": {"refractive_index_at_long_wavelengths": 3.35, "electronic_permittivity": 11.2, "refractive_index_at_589_nm": 3.99, "refractive_index_at_589_nm_by_polarisation": {"nearly perpendicular to the ab plane": 3.28, "at 4° from a": 4.22, "along b": 4.37}, "birefringence_at_long_wavelengths": 0.229, "birefringence_at_589_nm": 1.089, "abbe_number": null, "onset_of_direct_absorption_at_1_per_μm_eV": 1.25, "onset_above_band_gap_eV": 0.06, "onset_of_direct_absorption_at_10_per_μm_eV": 1.58, "direct_absorption_at_589_nm_per_μm": 36, "efficiency_of_an_ideal_solar_cell_0.5_μm_thick_by_direct_absorption_percent": 30.6}, "ground_state": {"method": "r²SCAN+rVV10", "program": "dft", "energy_above_hull_meV_per_atom": 40, "magnetic_order": "none"}, "notes_on_the_results": {"notes": ["Every transition is moved up by 0.55 eV, which makes the least direct gap 1.19 eV, as in HSE06. That is also its band gap.", "The transition across r²SCAN+rVV10's least direct gap, at the zone-boundary point k = (0, 1, 0.5), is weak: its Kane energy 2|p|²/m is 0.04 eV, as a mean over polarisations. The first transition at that point whose mean Kane energy is 1 eV or more lies 1.90 eV higher.", "Some polarisation reaches 1 per μm at 1.22 eV, and at 1.31 eV all of them do, a spread of 0.09 eV. The first polarisation lies at 39° from a and the last at 6° from c, 76° apart.", "Up to 8 eV, the mean ε₂, smoothed by 0.1 eV, has peaks of 14 at 2.2 eV and 9.2 at 6.3 eV.", "Light of 589 nm lies above the direct gap, so the index there is the real part of a complex one, which we haven't tested and which can change fast with the wavelength. The mean index doesn't rise from 656 nm to 486, where it is 4.34 and 2.72, so it has no Abbe number.", "Sunlight (AM1.5G) offers 40.5 mA/cm² above the band gap of 1.19 eV, of which a film 500 nm thick on a mirror, with no reflection at its front, absorbs 37.2. With only the radiative loss of a perfect absorber with that gap, a film's efficiency would be 30.6%.", "With an empty 5f shell, the real absorption can begin far under HSE06's gap. UO₃'s begins about 1 eV under it (Wei et al., Chem. Sci. 16, 6744, 2025), and uranyl salts absorb from 2.5 eV (Skrodzki et al., Sci. Rep. 8, 11629, 2018), though our HSE06 gives UO₂F₂ a gap of 5.0 eV. If p, d or f levels of uranium form a band edge, spin–orbit coupling mixes them, which can brighten a weak or forbidden transition, though not one that parity forbids, and can shrink the spread between polarisations. r²SCAN+rVV10 misplaces the f levels of La and uranium, so the transitions from or to them are unreliable.", "Spin–orbit coupling, which is left out, narrows the least direct gap by 0.15 eV, and may move the onsets by as much.", "The remaining notes are on the crystal's structure and ground state.", "At its size, the gap in r²SCAN+rVV10 is typically 20 to 40% too narrow, by our tests, and can be under half the real one."]}, "run_times": {"this_property": ["HSE06 single point with band energies (12 atoms, 36 k-points, bands at 4 k-points): 3.2 min on 16 vCPUs (Intel Xeon).", "r²SCAN+rVV10 single point with independent-particle optics (12 atoms, 96 k-points, 24-point k-mesh for the optics, 191 bands, k·p interpolation between the k-points): 69 s on 16 vCPUs (Intel Xeon).", "r²SCAN+rVV10 single point with independent-particle optics (12 atoms, 96 k-points, 1 k-point for the optics, 71 empty bands): 40 s on 16 vCPUs (Intel Xeon).", "Together these used 81 vCPU-minutes."]}}